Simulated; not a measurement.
{"series": "the reactions of one O vacancy (at O99, a vacancy of O) in a stack of HfO₂/SiO₂ on Si(001), by the reagent", "what_changes": "the reagent", "about": "These values are gathered from the members' own records, and the series may have further members that aren't given here. A pair of members is compared in the methods that have both. The methods disagree on it if two put it in opposite orders, each by more than any stated margin, and it's otherwise too close to tell if one is within that margin. Signs are counted likewise. A percentage is null where the mean size is within the margin. Agreement between methods doesn't show that they're right.", "quantities": [{"quantity": "the barrier from the start, in eV", "methods_and_checks": [{"for": ["H that leaves"], "about": "Plane-wave PAW DFT, with waves that fade out about a cutoff of 510 eV and end at 561, the one k-point (¼, ¼, ¼) and 0.01 eV of Gaussian smearing. A learned potential proposed each route, and r²SCAN and HSE06 each relaxed its ends and its elastic band, unless a member's note says otherwise. The other hybrids are single points on HSE06's path, and the other functionals on r²SCAN's. Each member has its own lowest route, so the partner atoms can differ, as well as what the series changes. A route has a start and an end. Each is this route's own local minimum, with the reactants or the products side by side, and their lowest form can lie well under it. Against 10 measured activation energies of H₂'s reaction with dangling bonds and of the H's loss, with zero-point terms, HSE06 was 0.35 eV off on average (16% of their size). That missed our marks, but beat predicting no change between like cases. The others' mean misses were: HISS 0.36 eV (17%), r²SCAN 0.39 eV (18%). At the Si and Ge of a channel, its barriers counted from H₂ in the gas were on average 0.33 eV too low (21%), and its energies to free an H atom 0.48 eV too high (18%). Some of the measured barriers count from H₂ dissolved in the oxide, which could move that first error by 0.1 eV (6%) either way. Those are all in Si, SiGe, SiC or SiO₂, and no other material's, passivant's or step's energy was checked."}, {"for": ["HF", "H₂", "H₂O", "NH₃"], "about": "Plane-wave PAW DFT, with waves that fade out about a cutoff of 510 eV and end at 561, the one k-point (¼, ¼, ¼) and 0.01 eV of Gaussian smearing. A learned potential proposed each route, and r²SCAN and HSE06 each relaxed its ends and its elastic band, unless a member's note says otherwise. The other hybrids are single points on HSE06's path, and the other functionals on r²SCAN's. Each member has its own lowest route, so the partner atoms can differ, as well as what the series changes. A route has a start and an end. Each is this route's own local minimum, with the reactants or the products side by side, and their lowest form can lie well under it. A site alone was relaxed once from the clean stack's structure, with no search for lower forms. Against 10 measured activation energies of H₂'s reaction with dangling bonds and of the H's loss, with zero-point terms, HSE06 was 0.35 eV off on average (16% of their size). That missed our marks, but beat predicting no change between like cases. The others' mean misses were: HISS 0.36 eV (17%), r²SCAN 0.39 eV (18%). At the Si and Ge of a channel, its barriers counted from H₂ in the gas were on average 0.33 eV too low (21%), and its energies to free an H atom 0.48 eV too high (18%). Some of the measured barriers count from H₂ dissolved in the oxide, which could move that first error by 0.1 eV (6%) either way. Those are all in Si, SiGe, SiC or SiO₂, and no other material's, passivant's or step's energy was checked."}], "members": [{"member": "H that leaves", "note": "The step is Si–H–Si → Si–Si + H on a nearby anion, in a cell of charge +1. In r²SCAN another route's end, with the products placed otherwise, lies 0.06 eV under this one's, so the barrier from there is that much higher.", "HSE06": 2.17, "HISS": 2.39, "r²SCAN": 2.21}, {"member": "HF", "note": "The step is Si–Si + HF → Si–F + H–Si. In HSE06 the path passes a well of at least 0.35 eV, so it is more than one step, and only one of its tops was climbed.", "HSE06": 1.33, "HISS": 1.43, "r²SCAN": 1.17, "r²SCAN+rVV10": 1.18, "RPBE": 1.08}, {"member": "H₂", "note": "The step is Si–Si + H₂ → Si–H + H–Si.", "HSE06": 2.39, "HISS": 2.54, "r²SCAN": 2.35, "r²SCAN+rVV10": 2.36, "RPBE": 2.4}, {"member": "H₂O", "note": "The step is Si–Si + H₂O → Si–OH + H–Si. In HSE06 the molecule starts bonded to Hf140, 1.45 eV under the separated parts, so the barrier from the start includes freeing it from there.", "HSE06": 3.32, "HISS": 3.54, "r²SCAN": 3.22, "r²SCAN+rVV10": 3.23, "RPBE": 3.1}, {"member": "NH₃", "note": "The step is Si–Si + NH₃ → Si–NH₂ + H–Si. In HSE06 the molecule starts bonded to Hf140, 1.68 eV under the separated parts, so the barrier from the start includes freeing it from there.", "HSE06": 3.88, "HISS": 4.09, "r²SCAN": 3.81, "r²SCAN+rVV10": 3.82, "RPBE": 3.82}], "agreement": {"margin": 0.05, "all methods": {"on_each_member's_sign": {"agree": 5, "disagree": 0}, "on_each_pair's_order": {"agree": 10, "disagree": 0}}, "HISS against HSE06": {"on_each_member's_sign": {"agree": 5, "disagree": 0}, "on_each_pair's_order": {"agree": 10, "disagree": 0}, "mean_difference": 0.18, "mean_absolute_difference_as_percent_of_the_mean_size": 6.9, "mean_absolute_difference_in_changes_between_members_as_percent_of_their_mean_size": 5.0}, "r²SCAN against HSE06": {"on_each_member's_sign": {"agree": 5, "disagree": 0}, "on_each_pair's_order": {"agree": 10, "disagree": 0}, "mean_difference": -0.066, "mean_absolute_difference_as_percent_of_the_mean_size": 3.1, "mean_absolute_difference_in_changes_between_members_as_percent_of_their_mean_size": 7.4}, "r²SCAN+rVV10 against HSE06": {"on_each_member's_sign": {"agree": 4, "disagree": 0}, "on_each_pair's_order": {"agree": 6, "disagree": 0}, "mean_difference": -0.0825, "mean_absolute_difference_as_percent_of_the_mean_size": 3.0, "mean_absolute_difference_in_changes_between_members_as_percent_of_their_mean_size": 4.5}, "RPBE against HSE06": {"on_each_member's_sign": {"agree": 4, "disagree": 0}, "on_each_pair's_order": {"agree": 6, "disagree": 0}, "mean_difference": -0.13, "mean_absolute_difference_as_percent_of_the_mean_size": 4.9, "mean_absolute_difference_in_changes_between_members_as_percent_of_their_mean_size": 11.0}}}, {"quantity": "the reverse barrier, in eV", "methods_and_checks": [{"for": ["H that leaves"], "about": "Plane-wave PAW DFT, with waves that fade out about a cutoff of 510 eV and end at 561, the one k-point (¼, ¼, ¼) and 0.01 eV of Gaussian smearing. A learned potential proposed each route, and r²SCAN and HSE06 each relaxed its ends and its elastic band, unless a member's note says otherwise. The other hybrids are single points on HSE06's path, and the other functionals on r²SCAN's. Each member has its own lowest route, so the partner atoms can differ, as well as what the series changes. A route has a start and an end. Each is this route's own local minimum, with the reactants or the products side by side, and their lowest form can lie well under it. Against 10 measured activation energies of H₂'s reaction with dangling bonds and of the H's loss, with zero-point terms, HSE06 was 0.35 eV off on average (16% of their size). That missed our marks, but beat predicting no change between like cases. The others' mean misses were: HISS 0.36 eV (17%), r²SCAN 0.39 eV (18%). At the Si and Ge of a channel, its barriers counted from H₂ in the gas were on average 0.33 eV too low (21%), and its energies to free an H atom 0.48 eV too high (18%). Some of the measured barriers count from H₂ dissolved in the oxide, which could move that first error by 0.1 eV (6%) either way. Those are all in Si, SiGe, SiC or SiO₂, and no other material's, passivant's or step's energy was checked."}, {"for": ["HF", "H₂", "H₂O", "NH₃"], "about": "Plane-wave PAW DFT, with waves that fade out about a cutoff of 510 eV and end at 561, the one k-point (¼, ¼, ¼) and 0.01 eV of Gaussian smearing. A learned potential proposed each route, and r²SCAN and HSE06 each relaxed its ends and its elastic band, unless a member's note says otherwise. The other hybrids are single points on HSE06's path, and the other functionals on r²SCAN's. Each member has its own lowest route, so the partner atoms can differ, as well as what the series changes. A route has a start and an end. Each is this route's own local minimum, with the reactants or the products side by side, and their lowest form can lie well under it. A site alone was relaxed once from the clean stack's structure, with no search for lower forms. Against 10 measured activation energies of H₂'s reaction with dangling bonds and of the H's loss, with zero-point terms, HSE06 was 0.35 eV off on average (16% of their size). That missed our marks, but beat predicting no change between like cases. The others' mean misses were: HISS 0.36 eV (17%), r²SCAN 0.39 eV (18%). At the Si and Ge of a channel, its barriers counted from H₂ in the gas were on average 0.33 eV too low (21%), and its energies to free an H atom 0.48 eV too high (18%). Some of the measured barriers count from H₂ dissolved in the oxide, which could move that first error by 0.1 eV (6%) either way. Those are all in Si, SiGe, SiC or SiO₂, and no other material's, passivant's or step's energy was checked."}], "members": [{"member": "H that leaves", "note": "The step is Si–H–Si → Si–Si + H on a nearby anion, in a cell of charge +1. In r²SCAN another route's end, with the products placed otherwise, lies 0.06 eV under this one's, so the barrier from there is that much higher.", "HSE06": 1.45, "HISS": 1.57, "r²SCAN": 1.35}, {"member": "HF", "note": "The step is Si–Si + HF → Si–F + H–Si. In HSE06 the path passes a well of at least 0.35 eV, so it is more than one step, and only one of its tops was climbed.", "HSE06": 1.73, "HISS": 1.88, "r²SCAN": 1.67, "r²SCAN+rVV10": 1.65, "RPBE": 1.55}, {"member": "H₂", "note": "The step is Si–Si + H₂ → Si–H + H–Si.", "HSE06": 1.56, "HISS": 1.76, "r²SCAN": 1.47, "r²SCAN+rVV10": 1.46, "RPBE": 1.37}, {"member": "H₂O", "note": "The step is Si–Si + H₂O → Si–OH + H–Si. In HSE06 the molecule starts bonded to Hf140, 1.45 eV under the separated parts, so the barrier from the start includes freeing it from there.", "HSE06": 1.64, "HISS": 1.85, "r²SCAN": 1.62, "r²SCAN+rVV10": 1.61, "RPBE": 1.42}, {"member": "NH₃", "note": "The step is Si–Si + NH₃ → Si–NH₂ + H–Si. In HSE06 the molecule starts bonded to Hf140, 1.68 eV under the separated parts, so the barrier from the start includes freeing it from there.", "HSE06": 1.34, "HISS": 1.53, "r²SCAN": 1.34, "r²SCAN+rVV10": 1.33, "RPBE": 1.2}], "agreement": {"margin": 0.05, "all methods": {"on_each_member's_sign": {"agree": 5, "disagree": 0}, "on_each_pair's_order": {"agree": 7, "disagree": 0, "too_close_to_tell": 3}}, "HISS against HSE06": {"on_each_member's_sign": {"agree": 5, "disagree": 0}, "on_each_pair's_order": {"agree": 8, "disagree": 0, "too_close_to_tell": 2}, "mean_difference": 0.174, "mean_absolute_difference_as_percent_of_the_mean_size": 11.3, "mean_absolute_difference_in_changes_between_members_as_percent_of_their_mean_size": 23.7}, "r²SCAN against HSE06": {"on_each_member's_sign": {"agree": 5, "disagree": 0}, "on_each_pair's_order": {"agree": 8, "disagree": 0, "too_close_to_tell": 2}, "mean_difference": -0.054, "mean_absolute_difference_as_percent_of_the_mean_size": 3.5, "mean_absolute_difference_in_changes_between_members_as_percent_of_their_mean_size": 27.8}, "r²SCAN+rVV10 against HSE06": {"on_each_member's_sign": {"agree": 4, "disagree": 0}, "on_each_pair's_order": {"agree": 5, "disagree": 0, "too_close_to_tell": 1}, "mean_difference": -0.055, "mean_absolute_difference_as_percent_of_the_mean_size": 3.5, "mean_absolute_difference_in_changes_between_members_as_percent_of_their_mean_size": 25.6}, "RPBE against HSE06": {"on_each_member's_sign": {"agree": 4, "disagree": 0}, "on_each_pair's_order": {"agree": 5, "disagree": 0, "too_close_to_tell": 1}, "mean_difference": -0.182, "mean_absolute_difference_as_percent_of_the_mean_size": 11.6, "mean_absolute_difference_in_changes_between_members_as_percent_of_their_mean_size": 20.0}}}, {"quantity": "the reaction energy, in eV", "methods_and_checks": [{"for": ["H that leaves"], "about": "Plane-wave PAW DFT, with waves that fade out about a cutoff of 510 eV and end at 561, the one k-point (¼, ¼, ¼) and 0.01 eV of Gaussian smearing. A learned potential proposed each route, and r²SCAN and HSE06 each relaxed its ends and its elastic band, unless a member's note says otherwise. The other hybrids are single points on HSE06's path, and the other functionals on r²SCAN's. Each member has its own lowest route, so the partner atoms can differ, as well as what the series changes. A route has a start and an end. Each is this route's own local minimum, with the reactants or the products side by side, and their lowest form can lie well under it. Against 10 measured activation energies of H₂'s reaction with dangling bonds and of the H's loss, with zero-point terms, HSE06 was 0.35 eV off on average (16% of their size). That missed our marks, but beat predicting no change between like cases. The others' mean misses were: HISS 0.36 eV (17%), r²SCAN 0.39 eV (18%). At the Si and Ge of a channel, its barriers counted from H₂ in the gas were on average 0.33 eV too low (21%), and its energies to free an H atom 0.48 eV too high (18%). Some of the measured barriers count from H₂ dissolved in the oxide, which could move that first error by 0.1 eV (6%) either way. Those are all in Si, SiGe, SiC or SiO₂, and no other material's, passivant's or step's energy was checked."}, {"for": ["HF", "H₂", "H₂O", "NH₃"], "about": "Plane-wave PAW DFT, with waves that fade out about a cutoff of 510 eV and end at 561, the one k-point (¼, ¼, ¼) and 0.01 eV of Gaussian smearing. A learned potential proposed each route, and r²SCAN and HSE06 each relaxed its ends and its elastic band, unless a member's note says otherwise. The other hybrids are single points on HSE06's path, and the other functionals on r²SCAN's. Each member has its own lowest route, so the partner atoms can differ, as well as what the series changes. A route has a start and an end. Each is this route's own local minimum, with the reactants or the products side by side, and their lowest form can lie well under it. A site alone was relaxed once from the clean stack's structure, with no search for lower forms. Against 10 measured activation energies of H₂'s reaction with dangling bonds and of the H's loss, with zero-point terms, HSE06 was 0.35 eV off on average (16% of their size). That missed our marks, but beat predicting no change between like cases. The others' mean misses were: HISS 0.36 eV (17%), r²SCAN 0.39 eV (18%). At the Si and Ge of a channel, its barriers counted from H₂ in the gas were on average 0.33 eV too low (21%), and its energies to free an H atom 0.48 eV too high (18%). Some of the measured barriers count from H₂ dissolved in the oxide, which could move that first error by 0.1 eV (6%) either way. Those are all in Si, SiGe, SiC or SiO₂, and no other material's, passivant's or step's energy was checked."}], "members": [{"member": "H that leaves", "note": "The step is Si–H–Si → Si–Si + H on a nearby anion, in a cell of charge +1. In r²SCAN another route's end, with the products placed otherwise, lies 0.06 eV under this one's, so the barrier from there is that much higher.", "HSE06": 0.72, "HISS": 0.82, "r²SCAN": 0.86}, {"member": "HF", "note": "The step is Si–Si + HF → Si–F + H–Si. In HSE06 the path passes a well of at least 0.35 eV, so it is more than one step, and only one of its tops was climbed.", "HSE06": -0.4, "HISS": -0.45, "r²SCAN": -0.5, "r²SCAN+rVV10": -0.47, "RPBE": -0.48}, {"member": "H₂", "note": "The step is Si–Si + H₂ → Si–H + H–Si.", "HSE06": 0.83, "HISS": 0.78, "r²SCAN": 0.88, "r²SCAN+rVV10": 0.9, "RPBE": 1.03}, {"member": "H₂O", "note": "The step is Si–Si + H₂O → Si–OH + H–Si. In HSE06 the molecule starts bonded to Hf140, 1.45 eV under the separated parts, so the barrier from the start includes freeing it from there.", "HSE06": 1.68, "HISS": 1.69, "r²SCAN": 1.6, "r²SCAN+rVV10": 1.62, "RPBE": 1.68}, {"member": "NH₃", "note": "The step is Si–Si + NH₃ → Si–NH₂ + H–Si. In HSE06 the molecule starts bonded to Hf140, 1.68 eV under the separated parts, so the barrier from the start includes freeing it from there.", "HSE06": 2.53, "HISS": 2.56, "r²SCAN": 2.47, "r²SCAN+rVV10": 2.49, "RPBE": 2.62}], "agreement": {"margin": 0.05, "all methods": {"on_each_member's_sign": {"agree": 5, "disagree": 0}, "on_each_pair's_order": {"agree": 9, "disagree": 0, "too_close_to_tell": 1}}, "HISS against HSE06": {"on_each_member's_sign": {"agree": 5, "disagree": 0}, "on_each_pair's_order": {"agree": 9, "disagree": 0, "too_close_to_tell": 1}, "mean_difference": 0.008, "mean_absolute_difference_as_percent_of_the_mean_size": 3.9, "mean_absolute_difference_in_changes_between_members_as_percent_of_their_mean_size": 5.6}, "r²SCAN against HSE06": {"on_each_member's_sign": {"agree": 5, "disagree": 0}, "on_each_pair's_order": {"agree": 9, "disagree": 0, "too_close_to_tell": 1}, "mean_difference": -0.01, "mean_absolute_difference_as_percent_of_the_mean_size": 7.0, "mean_absolute_difference_in_changes_between_members_as_percent_of_their_mean_size": 8.9}, "r²SCAN+rVV10 against HSE06": {"on_each_member's_sign": {"agree": 4, "disagree": 0}, "on_each_pair's_order": {"agree": 6, "disagree": 0}, "mean_difference": -0.025, "mean_absolute_difference_as_percent_of_the_mean_size": 4.4, "mean_absolute_difference_in_changes_between_members_as_percent_of_their_mean_size": 4.6}, "RPBE against HSE06": {"on_each_member's_sign": {"agree": 4, "disagree": 0}, "on_each_pair's_order": {"agree": 6, "disagree": 0}, "mean_difference": 0.0525, "mean_absolute_difference_as_percent_of_the_mean_size": 6.8, "mean_absolute_difference_in_changes_between_members_as_percent_of_their_mean_size": 9.6}}}, {"quantity": "the top's height over the separated reactants, with the site neutral, any molecule in the gas and any carrier at the band edge of Si, in eV", "methods_and_checks": ["Plane-wave PAW DFT, with waves that fade out about a cutoff of 510 eV and end at 561, the one k-point (¼, ¼, ¼) and 0.01 eV of Gaussian smearing. A learned potential proposed each route, and r²SCAN and HSE06 each relaxed its ends and its elastic band, unless a member's note says otherwise. The other hybrids are single points on HSE06's path, and the other functionals on r²SCAN's. Each member has its own lowest route, so the partner atoms can differ, as well as what the series changes. A route has a start and an end. Each is this route's own local minimum, with the reactants or the products side by side, and their lowest form can lie well under it. A site alone was relaxed once from the clean stack's structure, with no search for lower forms. Against 10 measured activation energies of H₂'s reaction with dangling bonds and of the H's loss, with zero-point terms, HSE06 was 0.35 eV off on average (16% of their size). That missed our marks, but beat predicting no change between like cases. The others' mean misses were: HISS 0.36 eV (17%), r²SCAN 0.39 eV (18%). At the Si and Ge of a channel, its barriers counted from H₂ in the gas were on average 0.33 eV too low (21%), and its energies to free an H atom 0.48 eV too high (18%). Some of the measured barriers count from H₂ dissolved in the oxide, which could move that first error by 0.1 eV (6%) either way. Those are all in Si, SiGe, SiC or SiO₂, and no other material's, passivant's or step's energy was checked."], "members": [{"member": "HF", "note": "The step is Si–Si + HF → Si–F + H–Si. In HSE06 the path passes a well of at least 0.35 eV, so it is more than one step, and only one of its tops was climbed.", "HSE06": 1.69, "HISS": 1.74, "r²SCAN": 1.27, "r²SCAN+rVV10": 1.11, "RPBE": 1.9}, {"member": "H₂", "note": "The step is Si–Si + H₂ → Si–H + H–Si.", "HSE06": 2.19, "HISS": 2.3, "r²SCAN": 2.1, "r²SCAN+rVV10": 2.01, "RPBE": 2.41}, {"member": "H₂O", "note": "The step is Si–Si + H₂O → Si–OH + H–Si. In HSE06 the molecule starts bonded to Hf140, 1.45 eV under the separated parts, so the barrier from the start includes freeing it from there.", "HSE06": 1.87, "HISS": 1.97, "r²SCAN": 1.58, "r²SCAN+rVV10": 1.39, "RPBE": 2.14}, {"member": "NH₃", "note": "The step is Si–Si + NH₃ → Si–NH₂ + H–Si. In HSE06 the molecule starts bonded to Hf140, 1.68 eV under the separated parts, so the barrier from the start includes freeing it from there.", "HSE06": 2.19, "HISS": 2.29, "r²SCAN": 1.93, "r²SCAN+rVV10": 1.7, "RPBE": 2.58}], "agreement": {"margin": 0.05, "all methods": {"on_each_member's_sign": {"agree": 4, "disagree": 0}, "on_each_pair's_order": {"agree": 5, "disagree": 1}}, "HISS against HSE06": {"on_each_member's_sign": {"agree": 4, "disagree": 0}, "on_each_pair's_order": {"agree": 5, "disagree": 0, "too_close_to_tell": 1}, "mean_difference": 0.09, "mean_absolute_difference_as_percent_of_the_mean_size": 4.5, "mean_absolute_difference_in_changes_between_members_as_percent_of_their_mean_size": 9.9}, "r²SCAN against HSE06": {"on_each_member's_sign": {"agree": 4, "disagree": 0}, "on_each_pair's_order": {"agree": 5, "disagree": 0, "too_close_to_tell": 1}, "mean_difference": -0.265, "mean_absolute_difference_as_percent_of_the_mean_size": 13.4, "mean_absolute_difference_in_changes_between_members_as_percent_of_their_mean_size": 56.0}, "r²SCAN+rVV10 against HSE06": {"on_each_member's_sign": {"agree": 4, "disagree": 0}, "on_each_pair's_order": {"agree": 5, "disagree": 0, "too_close_to_tell": 1}, "mean_difference": -0.433, "mean_absolute_difference_as_percent_of_the_mean_size": 21.8, "mean_absolute_difference_in_changes_between_members_as_percent_of_their_mean_size": 66.5}, "RPBE against HSE06": {"on_each_member's_sign": {"agree": 4, "disagree": 0}, "on_each_pair's_order": {"agree": 5, "disagree": 0, "too_close_to_tell": 1}, "mean_difference": 0.273, "mean_absolute_difference_as_percent_of_the_mean_size": 13.7, "mean_absolute_difference_in_changes_between_members_as_percent_of_their_mean_size": 32.4}}}]}